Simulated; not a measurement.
{"formula": "Cu3MnV4O14", "space_group": "P1", "property": "effective masses", "method": {"name": "r²SCAN+U without spin–orbit coupling or phonons, as the bare bands' conductivity masses, averaged over each edge's carriers at 300 K", "program": "The DFT code and BoltzTraP2 26.3.1"}, "notes": ["A carrier's mass is the harmonic mean over directions.", "The distance to the next band is the least at one k-point, among the states within 0.1 eV of the edge.", "The moments are held in their order, which a real crystal may have lost at 300 K. Another order, even of nearly the same energy, can halve or double a heavy mass.", "Values are capped at 50 mₑ. A heavier mass is only rough, and the interpolation's noise can make it far too light.", "These masses can depend strongly on the U, and with the same U two codes differed by a quarter in one of our tests. Real carriers in such a crystal may hop as small polarons, which are left out.", "The remaining notes are on the crystal's structure and ground state.", "r²SCAN binds monovalent Cu in oxides too weakly against divalent Cu and the metal, by about 0.1 eV for each Cu atom in our test against measurement. So it makes Cu₂O unstable against CuO and Cu, though the real one is stable.", "r²SCAN+U can choose the wrong magnetic order, or give one to a crystal that really has none."], "caution": "Some of these results are doubtful; see the notes after them.", "structure": {"cell": {"a": 5.544, "b": 5.642, "c": 10.129, "alpha": 104.22, "beta": 103.7, "gamma": 92.72}, "sites": [["Cu", "1a", 0, 0, 0], ["Cu", "1a", 0.1458, 0.8512, 0.501], ["Cu", "1a", 0.6179, 0.6046, 0.5278], ["Mn", "1a", 0.7828, 0.4944, 0.0346], ["V", "1a", 0.3744, 0.7739, 0.2268], ["V", "1a", 0.3721, 0.6776, 0.7982], ["V", "1a", 0.8444, 0.2277, 0.3044], ["V", "1a", 0.935, 0.2267, 0.7249], ["O", "1a", 0.0455, 0.0724, 0.3894], ["O", "1a", 0.0827, 0.7725, 0.119], ["O", "1a", 0.1898, 0.8597, 0.8737], ["O", "1a", 0.2475, 0.3652, 0.7674], ["O", "1a", 0.3692, 0.7138, 0.3866], ["O", "1a", 0.3846, 0.7333, 0.6373], ["O", "1a", 0.5408, 0.0651, 0.2584], ["O", "1a", 0.5176, 0.5602, 0.1421], ["O", "1a", 0.6578, 0.7199, 0.91], ["O", "1a", 0.7468, 0.4021, 0.6485], ["O", "1a", 0.8413, 0.512, 0.4093], ["O", "1a", 0.8639, 0.2148, 0.8825], ["O", "1a", 0.9217, 0.2479, 0.1506], ["O", "1a", 0.9127, 0.9439, 0.6124]], "relaxed_in": "r²SCAN+U (U = 1.7 eV on Mn and 1 eV on V)", "starting_structure": "a guess, made by putting other elements into another crystal's structure, and relaxing or resizing it with learned potentials"}, "values": {"electron_mass_mₑ": 7.9, "electron_masses_by_direction_mₑ": {"at 6° from [1−10]": 4.6, "at 6° from the normal to the ab plane": 6.4, "along [110]": "over 50"}, "electron_density_of_states_mass_mₑ": 7.3, "effective_density_of_conduction_states_at_300_K_per_cm3": 5e+20, "distance_to_the_next_conduction_band_of_its_spin_eV": 0.04, "hole_mass_mₑ": 27, "hole_masses_by_direction_mₑ": {"at 10° from [1−10]": 13, "at 11° from the normal to the ab plane": 33, "at 5° from [110]": "over 50"}, "hole_density_of_states_mass_mₑ": 14, "effective_density_of_valence_states_at_300_K_per_cm3": 1.3e+21, "distance_to_the_next_valence_band_of_its_spin_eV": 0.67}, "ground_state": {"method": "r²SCAN+U", "program": "dft", "energy_above_hull_meV_per_atom": 5, "magnetic_order": "antiferromagnetic"}, "notes_on_the_results": {"notes": ["Electrons: 4.56 mₑ at 6° from [1−10], 6.39 at 6° from the normal to the ab plane and 190 along [110], with a harmonic mean of 7.88. Their density-of-states mass, with all bands and valleys, is 7.31 mₑ. At the edge's own wavevector, the next band of its spin lies 0.14 eV higher. Among the states within 0.1 eV of the edge, that vertical distance falls to about 0.04 eV.", "Holes: 12.9 mₑ at 10° from [1−10], 33.2 at 11° from the normal to the ab plane and 220 at 5° from [110], with a harmonic mean of 26.7. Their density-of-states mass, with all bands and valleys, is 13.8 mₑ. At the edge's own wavevector, the next band of its spin lies 0.76 eV lower. Among the states within 0.1 eV of the edge, that vertical distance falls to about 0.67 eV.", "The gap of these bands, 0.65 eV, is well under HSE06's, 2.10, but HSE06 can overstate the gaps of such compounds, so either may be the nearer.", "The magnetic cell is twice as large as the crystal's primitive cell. That folds the bands, so the next band can be the same one, brought from another wavevector.", "The remaining notes are on the crystal's structure and ground state.", "The crystal has moments on Cu, which has no U, and in our tests on such compounds the gap in r²SCAN+U was typically a third of HSE06's."], "on_the_method": {"known_error": "We have no test on magnets or on bands as narrow as its electrons' and holes', whose masses depend strongly on the functional and the U, and whose real carriers often hop as small polarons."}}, "run_times": {"this_property": ["r²SCAN+U single point with band energies, 7 runs (44 atoms, 72 k-points, spin-polarised): from 77 s (bands at 7 k-points) to 8.3 min (bands at 160 k-points) on 16 vCPUs (AMD EPYC), summing to 34 min.", "BoltzTraP2, band interpolation and Boltzmann transport (44 atoms, 8 bands, 315 irreducible k-points): 5 s on 4 vCPUs (AMD EPYC).", "Together these used 9.1 vCPU-hours."]}}